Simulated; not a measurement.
{"film": "amorphous In–Zn oxide (In:Zn = 5:1)", "defect": "an oxygen vacancy", "method": "Plane-wave PAW DFT in VASP 6.6.1, with the potentials In_d, Ga_d_GW, Zn, O and H, at 450 eV, in a periodic amorphous cell of about 72 metal atoms, made self-consistent at the one k-point (¼, ¼, ¼). Each run begins with a rough one in PBEsol, which in a charged cell gives a BRMIX warning, as it starts from neutral atoms. Every run is a single point at a structure that r²SCAN relaxed in our DFT code, in a cell that a learned potential had quenched. A defect's structure is a minimum from a search about one site. It needn't be the lowest there, nor its charge the stable one. The cell has one defect for about 100 O, and a uniform background cancels any charge. Its O are matched to the perfect film's by the least movement, which also names any vacant site, and a distance from the defect is from the nearest of that site and its H. The O K edge is the absorption of X-rays by one O's 1s electron, in the dipole approximation, as the mean of three polarisations. The cell is made self-consistent, without spin, with a whole 1s electron or half of one taken from that O and from the cell, in the meta-GGA r²SCAN or LAK. With that density held, the empty levels are found at four special k-points. A line's energy is its level, plus the cost in total energy of the whole hole in the same functional, plus one constant for each method, which puts crystalline ZnO's highest peak at 537.6 eV, the median of seven published spectra, which span 1.1 eV. Lines are Gaussians, 1 eV wide at half height, and there are no vibrations or excitations of a second electron. Everything is for 528 to 548 eV. The edge is where the cross-section first reaches 0.25 Mb, the mean energy is weighted by it, and a peak is a maximum that stands out by 3% of the highest. An initial-state shift is the depth of r²SCAN's 1s level with no hole, less the mean in the perfect cell. For that, the levels of the half of the atoms that lie furthest from the defect are aligned with the perfect cell's. The O is the hydroxyl's, or at a vacancy the one within 4 Å whose level the vacancy changes most, up or down. It's compared with the O at the same site of the perfect film. A film's spectrum would be the mean over all its O. The initial-state shifts aren't corrected for the charged defect's periodic images or background. In, Ga and Zn count as bonded to O within 2.65, 2.35 and 2.5 Å, and to H within 2.45, 2.2 and 2.25, and H to O within 1.3.", "film's_making": "The film is modelled by 7 cubic, periodic and stoichiometric cells of 174 atoms, with no surface and no hydrogen of their own. A learned potential cooled each from a melt, at 30 K/ps from 1,900 to 700 K, at no pressure. Most compositions were cooled more slowly, but those like this one then tend to crystallise. 1 more of this film's cells was dropped for beginning to crystallise. r²SCAN relaxed the cells to zero pressure, though a cube keeps a shear stress of about 1 GPa, and aged them: it put a vacancy (neutral, and +2) or a proton at each O, or a hydride beside each metal atom, relaxed, undid that and relaxed again, and kept any form that was over 0.04 eV lower with no O–O or metal–metal bond. A wider search can still find lower ones. A sputtered or ALD film isn't made so, and its structure may differ.", "known_errors": "At three sites in r²SCAN with a whole hole, a 3×3×3 mesh in place of the four k-points changed the cross-section by 1% on average, and moved the edge and peaks by at most 0.1 eV, though a faint peak can come or go. No larger cell was tried, and no second code has repeated a spectrum.", "lab_check": "Six measured peaks of crystalline β-Ga₂O₃, In₂O₃ and Mg(OH)₂ were compared with our nearest ones. On the scale that we had fixed beforehand, from the highest peaks of ZnO and MgO, r²SCAN's with a whole hole were 1.0 eV off on average, or 30% of the peaks' spacing, which misses our bar of 15%. That matched different peaks of MgO, so after seeing the spectra we set the scale here on ZnO alone. On it the miss is 0.5 eV (15%) with a whole hole in either functional, which is no fresh test. Half a hole does as well on the oxides, but gives no separate first peak in the hydroxide. The heights weren't checked, and we found no measured spectrum of a film like these or of a defect.", "series": "O K edges: oxygen vacancies in amorphous In–Zn oxide (In:Zn = 5:1)", "cell": {"name": "cell 7, site 101", "atoms_with_no_defect": "In60 Zn12 O102", "side_Å": 13.26, "film's_density_g/cm³": 6.63}, "charge": "+2", "metals_about_the_vacant_site_in_the_perfect_film": "In3", "atoms_within_4_Å_of_the_defect_or_described_below,_by_their_numbers_in_this_cell,_xyz_in_Å": "the vacant site: 0.00 0.00 0.00; O 92: -1.44 0.95 -0.56; In 37: -1.27 -1.12 -0.87; O 115: -0.57 -1.40 1.21; In 22: 0.18 2.04 -0.05; In 32: 1.26 -0.72 1.61; O 134: 1.59 1.27 1.41; O 86: 2.47 -1.73 0.26; O 123: 0.52 1.93 -2.35; O 95: -0.41 -2.89 -1.66; O 84: -1.55 -0.58 -3.03; O 160: -3.35 -0.94 -0.84; In 21: 1.65 -3.14 -1.07; O 91: -0.22 3.34 1.62; O 153: 2.28 -1.79 -2.54; O 93: 1.80 3.39 -0.39; In 42: -2.90 1.08 -2.32; In 50: -1.87 -2.39 2.61", "about_this_form": ["A wider search in r²SCAN has since found a lower form at this site and charge.", "The perfect film here is a lower form of the cell, to which the search for this defect led."], "O": "atom 115", "is": "the most changed O within 4 Å", "neighbours_(and_how_many_O_each_metal_has)": "In at 1.99 Å (4 O), In at 2.15 Å (5 O), In at 2.21 Å (5 O)", "from_the_defect_Å": 1.94, "in_the_perfect_film": "In at 2.01 Å (5 O), In at 2.02 Å (5 O), In at 2.11 Å (6 O)", "moved_from_there_Å": 1.71, "initial-state_shift_in_r²SCAN_eV": 0.43, "of_which_the_change_from_the_perfect_film_eV": 0.74, "absorption_in_the_perfect_film": {"cross-section_in_Mb_at_every_0.5_eV_from_528_eV": {"r²SCAN, whole hole": "0.00 0.00 0.00 0.00 0.01 0.04 0.10 0.21 0.39 0.61 0.80 0.83 0.78 0.84 0.86 0.76 0.67 0.68 0.64 0.63 0.65 0.63 0.66 0.67 0.63 0.60 0.52 0.43 0.36 0.31 0.28 0.28 0.28 0.27 0.29 0.31 0.32 0.34 0.34 0.33 0.30", "r²SCAN, half a hole": "0.00 0.00 0.00 0.01 0.03 0.07 0.13 0.22 0.35 0.54 0.71 0.75 0.83 0.96 0.97 0.87 0.86 0.82 0.72 0.72 0.76 0.79 0.85 0.86 0.85 0.78 0.67 0.56 0.47 0.40 0.36 0.35 0.33 0.33 0.34 0.35 0.37 0.37 0.35 0.33 0.33", "LAK, whole hole": "0.00 0.00 0.00 0.00 0.02 0.05 0.12 0.23 0.42 0.63 0.78 0.79 0.77 0.86 0.89 0.77 0.63 0.63 0.61 0.62 0.63 0.61 0.63 0.63 0.59 0.56 0.49 0.41 0.34 0.30 0.28 0.28 0.28 0.27 0.28 0.31 0.32 0.33 0.34 0.32 0.30"}, "peaks_in_eV_(and_Mb)": {"r²SCAN, whole hole": "533.3 (0.84), 534.8 (0.86), 539.3 (0.67), 546.8 (0.34)", "r²SCAN, half a hole": "534.7 (0.99), 539.6 (0.86), 546.2 (0.38)", "LAK, whole hole": "533.2 (0.81), 534.9 (0.89), 539.2 (0.64), 546.8 (0.34)"}, "edge_eV": {"r²SCAN, whole hole": 531.63, "r²SCAN, half a hole": 531.63, "LAK, whole hole": 531.55}, "mean_energy_eV": {"r²SCAN, whole hole": 538.28, "r²SCAN, half a hole": 538.49, "LAK, whole hole": 538.21}}, "absorption_with_the_defect": {"cross-section_in_Mb_at_every_0.5_eV_from_528_eV": {"r²SCAN, whole hole": "0.00 0.00 0.00 0.02 0.10 0.23 0.39 0.69 0.91 0.93 0.82 0.65 0.52 0.48 0.53 0.62 0.65 0.60 0.55 0.50 0.47 0.48 0.50 0.50 0.55 0.57 0.49 0.44 0.42 0.39 0.37 0.35 0.32 0.29 0.31 0.32 0.33 0.33 0.33 0.34 0.38", "r²SCAN, half a hole": "0.00 0.00 0.00 0.03 0.11 0.25 0.46 0.70 0.91 1.02 1.01 0.86 0.70 0.60 0.60 0.71 0.78 0.77 0.67 0.59 0.59 0.60 0.58 0.64 0.70 0.64 0.58 0.55 0.50 0.46 0.43 0.40 0.36 0.35 0.36 0.37 0.36 0.34 0.35 0.37 0.42", "LAK, whole hole": "0.00 0.00 0.00 0.03 0.15 0.26 0.43 0.75 0.88 0.86 0.73 0.59 0.50 0.51 0.58 0.65 0.65 0.55 0.51 0.48 0.45 0.46 0.47 0.47 0.52 0.54 0.46 0.43 0.42 0.39 0.38 0.36 0.31 0.29 0.30 0.32 0.32 0.32 0.33 0.35 0.38"}, "peaks_in_eV_(and_Mb)": {"r²SCAN, whole hole": "532.3 (0.94), 535.9 (0.66), 540.3 (0.58)", "r²SCAN, half a hole": "532.7 (1.04), 536.1 (0.79), 540.0 (0.70)", "LAK, whole hole": "532.1 (0.88), 535.7 (0.66), 540.3 (0.54)"}, "edge_eV": {"r²SCAN, whole hole": 530.59, "r²SCAN, half a hole": 530.5, "LAK, whole hole": 530.46}, "mean_energy_eV": {"r²SCAN, whole hole": 537.94, "r²SCAN, half a hole": 537.92, "LAK, whole hole": 537.9}}, "change_from_the_perfect_film_eV": {"edge": {"r²SCAN, whole hole": -1.05, "r²SCAN, half a hole": -1.14, "LAK, whole hole": -1.09}, "mean energy": {"r²SCAN, whole hole": -0.33, "r²SCAN, half a hole": -0.57, "LAK, whole hole": -0.31}}, "run_times": ["r²SCAN ground state, with core levels and field gradients, in VASP, 2 runs (173 to 174 atoms): 649 to 734 s each on 16 vCPUs (AMD EPYC, Intel Xeon).", "r²SCAN single point with a core hole, and its absorption at that density, in VASP, 2 runs (173 to 174 atoms): 1,733 to 2,099 s each on 16 vCPUs (AMD EPYC, Intel Xeon).", "r²SCAN single point with half a core hole, and its absorption at that density, in VASP, 2 runs (173 to 174 atoms): 1,954 to 2,251 s each on 16 vCPUs (Intel Xeon).", "LAK single point with a core hole, and its absorption at that density, in VASP, 2 runs (173 to 174 atoms): 2,191 to 2,760 s each on 16 vCPUs (AMD EPYC).", "LAK ground state, with core levels and field gradients, in VASP, 2 runs (173 to 174 atoms): 850 to 1,079 s each on 16 vCPUs (AMD EPYC)."]}